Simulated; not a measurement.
{"formula": "AgScTe2", "space_group": "R3m", "property": "electric field gradients and quadrupole couplings", "method": {"name": "r²SCAN+rVV10", "program": "dft", "known_error": "In our tests on 74 crystals, 83 quadrupole couplings of various elements lay typically 10% from the measured ones, and within 25% four times in five, though small ones can be far off."}, "notes": ["The gradients are for atoms at rest. Vzz is the tensor's principal value of largest size. A coupling is the size of eQVzz/h, for the isotope's tabulated quadrupole moment Q (Stone, IAEA, INDC(NDS)-0833, 2021). A site's number counts its element's sites in the structure's order.", "Spin–orbit coupling is left out, which can move the gradients at and beside Te. In our tests it moved some heavy elements' by next to nothing, and Bi's in Bi₂Se₃ by over half.", "The remaining notes are on the crystal's structure and ground state.", "r²SCAN+rVV10 puts Cu's and Ag's filled d levels too high, so such a compound's gap is typically 0.6 to 1.1 eV too narrow, and can close.", "With spin–orbit coupling a gap in r²SCAN+rVV10 is usually too narrow, so it needn't be nearer the real one than the gap without."], "caution": "The crystal's structure or ground state is in some doubt; see the notes after the results.", "structure": {"cell": {"a": 4.229, "c": 22.278}, "sites": [["Ag", "3a", 0, 0, 0], ["Sc", "3a", 0, 0, 0.1425], ["Te", "3a", 0, 0, 0.3983], ["Te", "3a", 0, 0, 0.879]], "relaxed_in": "r²SCAN+rVV10", "starting_structure": "a calculated one from the Open Quantum Materials Database"}, "values": {"sites": {"Ag": {"Vzz_1e21_V_per_m2": -5.73, "asymmetry": 0.0}, "Sc": {"Vzz_1e21_V_per_m2": -0.57, "asymmetry": 0.0, "Vzz_axis": "along c (towards a neighbouring Ag)", "isotope": "45Sc", "quadrupole_coupling_size_MHz": 3.04, "highest_NQR_line_MHz": 0.65}, "Te1": {"Vzz_1e21_V_per_m2": -3.66, "asymmetry": 0.0}, "Te2": {"Vzz_1e21_V_per_m2": 11.2, "asymmetry": 0.0}}}, "ground_state": {"method": "r²SCAN+rVV10", "program": "dft", "energy_above_hull_meV_per_atom": 21, "magnetic_order": "none"}, "notes_on_the_results": {"notes": ["The remaining notes are on the crystal's structure and ground state.", "Another structure of this formula, one built by analogy with a form of AgScSe₂, in space group P-3m1, lies 17 meV per atom below the crystal."]}, "run_times": {"this_property": ["r²SCAN+rVV10 single point with electric field gradients (4 atoms, 392 k-points): 15 s on 4 vCPUs (AMD EPYC)."]}}